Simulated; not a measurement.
{"formula": "KNaPrNbO5", "space_group": "P4/nmm", "property": "effective masses", "method": {"name": "r²SCAN without spin–orbit coupling or phonons, as the bare bands' conductivity masses, averaged over each edge's carriers at 300 K", "program": "Our DFT code and BoltzTraP2 26.3.1", "known_error": "We have no test with 4f electrons in the core, and in our tests against HSE06 with spin–orbit coupling, r²SCAN's mean masses were 8% off for the electrons of 12 semiconductors and 13% off for the holes of nine, which were mostly too light."}, "notes": ["A carrier's mass is the harmonic mean over directions.", "The distance to the next band is the least at one k-point, among the states within 0.1 eV of the edge.", "Real 4f levels, which are left out, can lie within the gap, and then take the place of a band edge.", "Values are capped at 50 mₑ. A heavier mass is only rough, and the interpolation's noise can make it far too light.", "The remaining notes are on the crystal's structure and ground state.", "Pr is calculated as trivalent, with its 4f electrons held in the core, so their moment and levels are left out. Its PAW file is pslibrary's, regenerated with an added f projector that was set by agreement with VASP.", "Pr's filled 4f level can really lie above the anions' bands, and narrow the gap greatly.", "The gap in r²SCAN is usually too narrow, unless a real 4f level lies inside it."], "structure": {"origin_choice": 2, "cell": {"a": 5.766, "c": 8.26}, "sites": [["K", "2a", 0.75, 0.25, 0], ["Na", "2c", 0.25, 0.25, 0.2411], ["Pr", "2b", 0.75, 0.25, 0.5], ["Nb", "2c", 0.25, 0.25, 0.7454], ["O", "2c", 0.25, 0.25, 0.9675], ["O", "8j", 0.0207, 0.0207, 0.6745]], "relaxed_in": "r²SCAN", "starting_structure": "a calculated one from the Materials Project"}, "values": {"electron_mass_mₑ": 0.88, "electron_masses_by_direction_mₑ": {"in the ab plane": 0.77, "along c": 1.2}, "electron_density_of_states_mass_mₑ": 0.88, "effective_density_of_conduction_states_at_300_K_per_cm3": 2.1e+19, "conduction_bottom_at": "Z", "distance_to_the_next_conduction_band_eV": 0.44, "hole_mass_mₑ": 2.0, "hole_masses_by_direction_mₑ": {"in the ab plane": 1.3, "along c": "over 50"}, "hole_density_of_states_mass_mₑ": 3.4, "effective_density_of_valence_states_at_300_K_per_cm3": 1.6e+20, "valence_top_at": "Γ", "distance_to_the_next_valence_band_eV": 0.37}, "ground_state": {"method": "r²SCAN", "program": "our DFT code", "energy_above_hull_meV_per_atom": 0, "magnetic_order_without_4f_moments": "none"}, "notes_on_the_results": {"notes": ["The valence band comes within 0.02 eV of its top at Z too.", "Holes, whose edge lies at Γ: 1.30 mₑ in the ab plane and 25000 along c, with a harmonic mean of 1.95. Their band comes within 0.02 eV of that edge at Z, where the gap counts as direct. Their density-of-states mass, with all bands and valleys, is 3.39 mₑ. At the edge's own wavevector, the next band lies 0.49 eV lower. Among the states within 0.1 eV of the edge, that vertical distance falls to about 0.37 eV."]}, "run_times": {"this_property": ["Our DFT code, r²SCAN single point with band energies, 2 runs (18 atoms, 36 k-points): 11 s (bands at 1 k-point) and 16 s (bands at 30 k-points) on 4 vCPUs (AMD EPYC).", "Our DFT code, r²SCAN single point with band energies, 4 runs (18 atoms, 36 k-points): from 10 s (bands at 75 k-points) to 21 s (bands at 320 k-points) on 16 vCPUs (AMD EPYC), summing to 59 s.", "BoltzTraP2, band interpolation and Boltzmann transport (18 atoms, 4 bands, 198 irreducible k-points): 3 s on 4 vCPUs (Intel Xeon).", "Together these used 18 vCPU-minutes."]}}